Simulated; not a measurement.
{"reaction": "[Cd(OEt)2]2 → 2 Cd(OEt)2", "what": "Splitting the dimer of diethoxocadmium, in the gas", "ligands": {"OEt": "ethoxo"}, "about": "Each species is calculated as one uncharged molecule in vacuum, in its lowest form found, whatever its form in a real solid, liquid or vapour. Molecules are chosen to fill series, and some have never been made.", "series": ["Splitting the dimer of M(OEt)2, in the gas", "Splitting the dimer of CdZ2, in the gas"], "method": {"program": "The DFT code, in Gaussian basis sets, with all electrons and scalar relativity (X2C).", "structures": "Shapes, conformers and spins were searched with the learned potential OrbMol-v2. The lowest few of each spin were then relaxed in PBE0-D3(BJ), which also gave the harmonic vibrations. That used x2c-TZVPPall on C and H, and the energies' basis on other atoms.", "energies": "Single points on those structures, each with a search for lower electronic states, in x2c-TZVPPall (quadruple zeta from K on) with added diffuse functions, and with no counterpoise correction. Open shells are unrestricted, and so is a singlet where that lowers it. Each species has the spin that is lowest in ωB97M-V, which is the main method. ωB97M(2) is a double hybrid.", "CCSD(T)": "On restricted Hartree–Fock orbitals, in x2c-TZVPPall, plus MP2's change on going to x2c-QZVPPall with added diffuse functions. Hf to Hg instead have cc-pwCVTZ-PP and cc-pwCVQZ-PP, with core potentials. The valence is correlated, with any shells just under it, and the rest is frozen. It isn't extrapolated to a complete basis.", "thermal_terms": "An ideal gas at 1 bar, of rigid rotors with PBE0-D3(BJ)'s unscaled harmonic vibrations. The entropy of modes under about 100 cm⁻¹ is damped by Grimme's formula. Only one conformer counts, so entropies and free energies of floppy molecules are rough. All the methods share these terms, and the spin–orbit shift.", "charges_and_bond_orders": "Intrinsic charges and spin populations come from the DFT code's own form of intrinsic atomic orbitals, and bond orders are Wiberg–Mayer indices in similar orbitals.", "spin_orbit_coupling": "Its shift is that of self-consistent two-component PBE0, in a triple-zeta basis with spin–orbit core potentials on heavy atoms. A light degenerate radical has its first-order lowering instead, and a free F, Cl or Br atom has its hydride's shift plus that lowering (an atom's from the DFT code's built-in PBE atom)."}, "check_against_measurements": "This reaction counts as unchecked, as the check had too few cases like it. On 20 measured enthalpies of splitting dimers (halides of Li, Na, K, Al, Ga, In, Sn and Fe, and Al2Me6), ωB97M-V is off by a mean of 5 kJ/mol (3.1%), and passes the marks that were set beforehand.", "check_of_the_search": "Of 139 random reactions that were searched again, with 2.5 times the effort and other random starts, 0 of 263 species and 2 of 32 saddles came out over 4 kJ/mol lower. The largest fall in a barrier was 41 kJ/mol (13%). The reaction enthalpies moved by a mean of 0.1 kJ/mol (0.04%). That leaves out 1 whose repeat hadn't ended.", "products_less_reactants": {"enthalpy_at_298_K_kJ_per_mol": {"ωB97M-V": 161.9, "PBE0-D3(BJ)": 144.7, "r²SCAN-D4": 147.9, "ωB97M(2)": 159.6, "CCSD(T)": 160.1}, "agreement": "The 5 values agree on its sign. They span 17 kJ/mol, or 11% of ωB97M-V's.", "its_parts_kJ_per_mol": {"ωB97M-V electronic energy": 167.6, "spin–orbit shift": -0.2, "PBE0-D3(BJ) zero-point energy": -2.3, "heating to 298 K": -3.3}, "PBE0-D3(BJ)_entropy_at_298_K_J_per_mol_K": 175, "ωB97M-V_Gibbs_energy_at_1_bar_kJ_per_mol": {"298 K": 110, "500 K": 70, "700 K": 31}, "D3(BJ)_dispersion's_part_of_PBE0's_value_kJ_per_mol": 19.2}, "ceilings_on_the_rate": {"method": "A rough ceiling, as no path was searched: the equilibrium constant, times the rate at which the two products would rejoin if every collision of hard spheres 5 Å across did so, and at most kT/h. A barrier to rejoining, a change of spin or the need to line up makes the real rate lower, perhaps by powers of ten. It's the forward rate alone, in the high-pressure limit, so a small molecule at a reactor's pressure can be far slower, and a surface far faster. The rates aren't checked against measurements, and an error of 10 kJ/mol changes one 8-fold at 300 °C. The methods share their entropies, whose error can be tenfold too, and isn't in the spread.", "200 °C": {"log10_of_the_rate_per_s": {"ωB97M-V": 0.9, "PBE0-D3(BJ)": 2.8, "r²SCAN-D4": 2.5, "ωB97M(2)": 1.2, "CCSD(T)": 1.1}, "spread_across_methods_in_powers_of_ten": 1.9, "in_ωB97M-V": {"set_by": "the products' parting", "ΔH_kJ_per_mol": 159, "log10_of_the_prefactor_of_exp(−ΔH/RT)_per_s": 18.5}}, "300 °C": {"log10_of_the_rate_per_s": {"ωB97M-V": 4.1, "PBE0-D3(BJ)": 5.7, "r²SCAN-D4": 5.4, "ωB97M(2)": 4.4, "CCSD(T)": 4.3}, "spread_across_methods_in_powers_of_ten": 1.6, "in_ωB97M-V": {"set_by": "the products' parting", "ΔH_kJ_per_mol": 157, "log10_of_the_prefactor_of_exp(−ΔH/RT)_per_s": 18.5}}, "400 °C": {"log10_of_the_rate_per_s": {"ωB97M-V": 6.4, "PBE0-D3(BJ)": 7.7, "r²SCAN-D4": 7.5, "ωB97M(2)": 6.6, "CCSD(T)": 6.5}, "spread_across_methods_in_powers_of_ten": 1.3, "in_ωB97M-V": {"set_by": "the products' parting", "ΔH_kJ_per_mol": 156, "log10_of_the_prefactor_of_exp(−ΔH/RT)_per_s": 18.5}}}, "species": [{"species": "[Cd(OEt)2]2", "name": "diethoxocadmium dimer", "formula": "C8H20Cd2O4", "spin": "singlet", "starts_relaxed": {"by the learned potential": 84, "by DFT, until clearly higher": 2}, "in_PBE0-D3(BJ)": {"bonds_to_the_centre": [{"ligand": "OEt", "count": 2, "distances_Å": {"Cd–O": 2.001}, "bond_order": 0.47, "relaxed_force_constant_N_per_m": 250, "ligand's_intrinsic_charge_e": -0.7}, {"ligand": "OEt", "count": 2, "binds": "bridging", "distances_Å": {"Cd–O": [2.135, 2.151]}, "sum_of_those_bonds'_orders": 0.46, "ligand's_intrinsic_charge_e": -0.75}], "angles_degrees": {"O–Cd–O": [77, 134, 148]}, "distance_between_the_centres_Å": 3.349, "bond_order_between_the_centres": 0.0, "centre's_charge_e": {"intrinsic": 1.45, "Bader": 1.25}, "dipole_moment_D": 0.03, "highest_filled_level_eV": -6.72, "orbital_gap_eV": 5.38, "zero_point_energy_kJ_per_mol": 730.7, "entropy_at_298_K_J_per_mol_K": 675, "strongest_harmonic_infrared_bands_[cm⁻¹,km/mol]": [[574, 191], [1136, 257], [1155, 399], [2953, 257], [2987, 198]], "atoms_Å": "Cd 0.000 0.000 0.000; C -0.815 2.905 -1.063; C -1.996 2.132 -0.507; O -1.641 1.091 0.350; H -1.137 3.745 -1.684; H -0.198 3.296 -0.250; H -0.189 2.259 -1.692; H -2.635 2.825 0.057; H -2.605 1.763 -1.348; C 3.395 -0.318 -2.944; C 2.118 0.280 -2.401; O 1.684 -0.400 -1.249; H 4.199 -0.261 -2.205; H 3.726 0.213 -3.839; H 3.252 -1.369 -3.210; H 1.338 0.239 -3.173; H 2.281 1.342 -2.170; Cd 2.638 -2.049 -0.250; C 3.381 -4.980 0.768; C 4.580 -4.241 0.206; O 4.250 -3.172 -0.626; H 3.681 -5.844 1.367; H 2.735 -5.333 -0.041; H 2.791 -4.324 1.420; H 5.183 -4.948 -0.382; H 5.217 -3.911 1.042; C -0.642 -1.615 2.806; C 0.529 -2.317 2.160; O 0.973 -1.626 1.018; H -1.488 -1.544 2.116; H -0.981 -2.156 3.693; H -0.367 -0.603 3.113; H 1.350 -2.399 2.884; H 0.240 -3.342 1.890"}}, {"species": "Cd(OEt)2", "name": "diethoxocadmium", "formula": "C4H10CdO2", "spin": "singlet", "starts_relaxed": {"by the learned potential": 36, "by DFT, until clearly higher": 3}, "in_PBE0-D3(BJ)": {"bonds_to_the_centre": [{"ligand": "OEt", "count": 2, "distances_Å": {"Cd–O": 1.965}, "bond_order": 0.48, "relaxed_force_constant_N_per_m": 280, "ligand's_intrinsic_charge_e": -0.68}], "angles_degrees": {"O–Cd–O": [173]}, "centre's_charge_e": {"intrinsic": 1.36, "Bader": 1.17}, "dipole_moment_D": 1.76, "highest_filled_level_eV": -7.12, "orbital_gap_eV": 5.97, "zero_point_energy_kJ_per_mol": 364.2, "entropy_at_298_K_J_per_mol_K": 425, "strongest_harmonic_infrared_bands_[cm⁻¹,km/mol]": [[586, 74], [1150, 315], [2970, 215], [3019, 105], [3087, 101]], "atoms_Å": "Cd 0.000 0.000 0.000; C 2.134 -1.772 -1.649; C 2.599 -1.349 -0.270; O 1.558 -1.031 0.609; H 1.445 -2.617 -1.580; H 1.619 -0.947 -2.158; H 2.975 -2.065 -2.282; H 3.302 -0.508 -0.369; H 3.163 -2.175 0.184; C -2.288 -0.260 -2.261; C -2.653 0.639 -1.096; O -1.549 1.141 -0.398; H -1.778 -1.166 -1.910; H -3.176 -0.584 -2.810; H -1.625 0.260 -2.955; H -3.333 0.096 -0.422; H -3.214 1.502 -1.477"}}], "notes_on_the_results": {"remarks": ["The dimer is bridged by 2 OEt."]}, "run_times": ["search over shapes, conformers and spins, with the learned potential OrbMol-v2, 2 runs (17 to 34 atoms): 93 to 822 s each on 4 vCPUs (AMD EPYC).", "PBE0-D3(BJ) relaxations and vibrations, in the DFT code (34 atoms): 924 s on 16 vCPUs (AMD EPYC).", "single points in four functionals, with PBE0's charges and bond orders, in the DFT code (34 atoms): 262 s on 16 vCPUs (AMD EPYC).", "PBE0-D3(BJ) relaxations and vibrations, in the DFT code (17 atoms): 319 s on 8 vCPUs (AMD EPYC).", "single points in four functionals, with PBE0's charges and bond orders, in the DFT code (17 atoms): 94 s on 8 vCPUs (AMD EPYC).", "PBE0 single points without and with spin–orbit coupling, in the DFT code (34 atoms): 35 s on 16 vCPUs (AMD EPYC).", "CCSD(T) in a triple-zeta basis, and MP2 in a quadruple-zeta one, in the DFT code (34 atoms): 98 s on one H200.", "PBE0 single points without and with spin–orbit coupling, in the DFT code (17 atoms): 18 s on 4 vCPUs (AMD EPYC).", "CCSD(T) in a triple-zeta basis, and MP2 in a quadruple-zeta one, in the DFT code (17 atoms): 445 s on 16 vCPUs (AMD EPYC)."]}